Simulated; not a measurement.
{"formula": "InAl2As3", "space_group": "Cc", "property": "spontaneous polarisation and its reversal", "method": {"name": "r²SCAN+rVV10, by the Berry phase along a path from a relaxed non-polar structure, at 0 K", "program": "The DFT code, with our own scripts for that structure, the path, the branch and the barrier", "known_error": "The error of these figures isn't known, since our tests against measurement counted no such run."}, "notes": ["Of six far references that were found, DFT was given only the nearest two.", "The search can miss a real ferroelectric, as in our tests it did NaNO₂, which reverses by turning its groups.", "The remaining notes are on the crystal's structure and ground state.", "The gap in r²SCAN+rVV10 is typically 20 to 30% too narrow, by our tests."], "caution": "Some of these results are doubtful; see the notes after them.", "structure": {"cell": {"a": 7.094, "b": 12.304, "c": 7.09, "beta": 109.35}, "sites": [["In", "4a", 0, 0.0862, 0], ["Al", "4a", 0.0007, 0.2534, 0.5007], ["Al", "4a", 0.0006, 0.4172, 1], ["As", "4a", 0.1075, 0.4178, 0.3675], ["As", "4a", 0.1329, 0.2605, 0.8693], ["As", "4a", 0.1367, 0.0926, 0.3901]], "relaxed_in": "r²SCAN+rVV10", "starting_structure": "a calculated one from the Alexandria database"}, "values": {"spontaneous_polarisation_μC_per_cm2": null, "switching_barrier_upper_bound_meV_per_atom": null, "polar_well_depth_upper_bound_meV_per_atom": null, "ideal_switching_field_upper_bound_MV_per_cm": null}, "ground_state": {"method": "r²SCAN+rVV10", "program": "dft", "energy_above_hull_meV_per_atom": 3, "magnetic_order": "none"}, "notes_on_the_results": {"notes": ["This run failed a check, so its figures are only in these notes, as calculated, and aren't given as values. The route that was found is so long and so high that it says little of the crystal's own polarisation.", "The polarisation came out as 101 μC/cm², along [1 0 1]. The polarisation is the change from the reference, a non-polar structure halfway to the reversed crystal, on the one branch that the Berry phase follows over 11 points of a path from there to the crystal, which are interpolated and not relaxed. It is the charge that this route carries, and one that moves other atoms, or turns whole molecules, can give another size or the opposite sign.", "Relaxed with its symmetry held, the reference has space group P-1, and came out 224 meV per atom above the crystal.", "With its own axes and origin, it has a = 6.84 Å, b = 7.425 Å, c = 7.515 Å, alpha = 94.36°, beta = 115.49° and gamma = 117.28°, with In at 2i (0.0841, 0.1096, 0.317), Al at 2i (0.3277, 0.7494, 0.2535), Al at 2i (0.3732, 0.6276, 0.8475), As at 2i (0.0212, 0.632, 0.8499), As at 2i (0.3145, 0.2704, 0.7608) and As at 2i (0.4908, 0.1412, 0.3436).", "From the reference to the crystal, the crystal's sites move along the polarisation by In +1.02, Al1 +1.03, Al2 +1.02, As1 +0.45, As2 −0.25 and As3 −0.20 Å, measured from the mean of the As atoms. The largest shift in any direction is 2.18 Å, of In.", "Barrier to reversal: at most 919 meV per atom, at 37% of the way from the crystal to the reference. The points between the two are interpolated and not relaxed, so the hump may be far smaller or absent on a better path, and another route could be easier. Without the hump, the barrier would be the reference's own height.", "Ideal switching field: at most 301 MV/cm, from the path's steepest slope of the energy against the polarisation, with the whole crystal turning over at once. Real crystals switch at far lower fields, by moving the walls between domains, if they don't break down first.", "The path has a gap at every point that was calculated, and the reference's is 0.19 eV.", "The search found only far references, which take a large shear, or a shift of over 1.2 Å for some atom or 0.56 Å as a root mean square. A real crystal may well not switch by so long a route.", "A path with a barrier of over 300 meV per atom doesn't show that a field could reverse the crystal."]}, "run_times": {"this_property": ["The learned potential PET-OMat, screening of polarisation-switching paths (12 atoms, 6 paths): 26 s on 4 vCPUs (AMD EPYC).", "r²SCAN+rVV10 relaxation, 5 runs (12 atoms): from 28 s (80 k-points, 9 steps) to 40 s (448 k-points, 4 steps) on 16 vCPUs (AMD EPYC), summing to 2.9 min.", "r²SCAN+rVV10 single point (12 atoms, 150 k-points): 14 s on 16 vCPUs (AMD EPYC).", "r²SCAN+rVV10 single point with band energies, 3 runs (12 atoms, 80 k-points): from 10 s (bands at 30 k-points) to 20 s (bands at 246 k-points) on 16 vCPUs (AMD EPYC), summing to 42 s.", "r²SCAN+rVV10 single point with Berry-phase polarisation, 11 runs (12 atoms, 6×6×6 k-mesh): 58 s to 2.0 min each on 16 vCPUs (AMD EPYC), summing to 17 min.", "Together these used 5.5 vCPU-hours."]}}